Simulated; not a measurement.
{"film": "amorphous InGaZnO₄", "defect": "one F in place of an O", "series": "F atoms in place of O in amorphous InGaZnO₄, from site to site", "method": "Plane-wave PAW DFT in our DFT code, at the one k-point (¼, ¼, ¼) and at the film's own fixed lattice. r²SCAN found the structures, with the middle of a smooth cutoff at 330 eV in the searches and then at 540 eV. HSE06, DD-PBE0 and HISS are single points at those structures, at 510 eV. DD-PBE0 has 1/ε∞ = 0.276 of exact exchange, by the film's calculated ε∞, and HISS is a double range-separated hybrid. An even number of electrons was relaxed without spin, and then tested for a lower magnetic state in r²SCAN, but not in the hybrids. \"HSE06, relaxed\" is no single point, but has each structure converged again in HSE06. At each charge DFT relaxed starting structures about the site. Where a first round of those gave a form of the wanted sort, with an even number of electrons, a learned potential proposed more. The lowest form of that sort was taken, which needn't be the lowest in the cell. Where hops were searched, it then settled, step by step, into any lower minimum that it reaches with its charge kept, either over less than 0.2 eV or, if that minimum is no hop away, by a way no higher than its lowest hop. The film wasn't annealed about it. At +1 it's the ion F⁻ at the chosen O's site, or within 2.5 Å of it. At −1, r²SCAN searched for a form that traps two further electrons on metals, of which one lies within 4.2 Å of that site or of the ion. Where there is none, or the level (+1/−1) lies over the conduction edge, it's a shallow donor as far as this search shows, and any such trap is at most metastable. Its starts had the ion at or beside its site, so that form and level are for an ion that has had no time to diffuse away. Parting into a neutral vacancy and a distant ion is often lower, and is estimated apart, where both were calculated. That adds the vacancy's formation energy to that of the added ion that is its cell's lowest in r²SCAN, with no interaction or barrier. Charge 0 wasn't searched, since all three traps of one electron that we tested gave it to the band in a larger cell. A formation energy has the Fermi level at the same method's conduction edge, counts F from ½F₂ and O from ½O₂ at rest, and has Kumagai and Oba's correction for a charge's images. A level (q/q′) is the Fermi level at which those charges' lowest forms tie. Unless they say otherwise, levels are counted from the same method's conduction edge in the perfect cell, with its atoms at rest, so a positive one is in the band. The valence edge is that cell's highest filled level, and a level under it means that the holes would rather be in the band. Two charges' forms may lie at different places, and what is calculated from both then includes the energy of that move. The edges are from a 2×2×2 mesh through Γ. Electrons that spread over more than a quarter of the atoms are the band's, and give no value. Atoms' charges and spins, lengths and harmonic wavenumbers are r²SCAN's, the last with all but the defect's own atoms held. A free energy adds the ideal gases, those atoms' modes and an O₂'s spin states, less the chosen O's three modes for each O of the film that those atoms include or replace, and no other change in the film's vibrations or edges. To see whether the glass itself had relaxed, each of r²SCAN's forms was undone and relaxed, which can miss a gain. A form one hop away wasn't, and may include one. It's the end of a hop that was recorded, and others may end lower. In, Ga and Zn count as bonded to O, F or N within 2.65, 2.35 and 2.5 Å, and to Cl within 0.35 more. Two anions are bonded within 2.1 Å, or 2.3 with Cl. A metal's count of O leaves out an added O₂. Its bond to O is broken or made if it passes that length by 0.15 Å on both sides. Coordinates are in Å from the middle of the defect's anions, or from the O that has most of a lone hole, as are a form's distances to the chosen site and to other forms. The film's change leaves out any atom that is added or taken out, with its bonds.", "film's_making": "The film is modelled by 8 cubic, periodic and stoichiometric cells of 168 atoms, with no surface and no hydrogen of their own. A learned potential cooled each from a melt, at 10 K/ps from 1,900 to 700 K, at no pressure. r²SCAN relaxed the cells to zero pressure, though a cube keeps a shear stress of about 1 GPa, and aged them: it put a vacancy (neutral, and +2) or a proton at each O, or a hydride beside each metal atom, relaxed, undid that and relaxed again, and kept any form that was over 0.04 eV lower with no O–O or metal–metal bond. A wider search can still find lower ones. A sputtered or ALD film isn't made so, and its structure may differ.", "known_errors": "At 30 sites of ten such defects in three compositions, r²SCAN's search was repeated with up to twice the starts and other random shakes. Of their 55 forms, 51 kept their energy within 0.05 eV. The other four differed by 0.3 to 0.5 eV (20 to 35% of r²SCAN's mean gap), two each way, so a search can miss a lower form. The two that fell were among the five traps beside F or Cl, so the level (+1/−1) may well be too high, there by 0.15 eV. In cells four times as large, relaxed again in r²SCAN at the lower cutoff and with no new search, 55 formation energies moved by 0.13 eV, and 39 levels by 0.12 (root mean squares; both about 9% of that gap). Those of charged added O, of two holes and of two trapped electrons moved by up to 0.5. At the same structures, 16 r²SCAN levels differed in VASP by 0.04 eV, and 47 formation energies by 0.08 (root mean squares; 3 and 6% of that gap). From each method's conduction edge, 27 two-electron levels of added O, and of N, F or Cl in an O's place, lay on average 0.60 eV higher in r²SCAN than in the RPA with G₀W₀'s edge, and 0.42 higher in HSE06 (20 and 14% of G₀W₀'s gap). DD-PBE0's and HISS's differed from the RPA's by 2 and 4% of it (root mean squares).", "lab_check": "No energy or level of this defect in an amorphous film was compared with a measurement, so those and their trends with composition are unchecked. In crystals, the enthalpies of making ZnF₂ and GaF₃ from their metals' oxides and F₂, with O₂ given off, were compared with measured ones, at 298 K and with r²SCAN's harmonic modes. HSE06's were 2.5% off (0.05 eV for each F; a root mean square), within our bar of 0.2 eV, r²SCAN's and DD-PBE0's 3%, and HISS's 6%. In crystalline In₂O₃ and ZnO, r²SCAN's search found no form that traps further electrons. That agrees with measured films of In₂O₃ and (Mg,Zn)O, in which F is a shallow donor, though most of their F gives no carrier. HSE06's gap of amorphous InGaZnO₄ is 21% under measured ones, and DD-PBE0's and HISS's are 8 to 9% over.", "cell": {"atoms": "In24 Ga24 Zn24 O96", "side_Å": 12.84, "film's_density_g/cm³": 5.84}, "site": "cell 5, site 152 (InGaZn), an O that was chosen at random, apart from its cell's others", "that_O_in_the_perfect_film": {"its_metals_(and_how_many_O_each_has)": "Ga at 1.89 Å (5 O), Zn at 2.02 Å (5 O), In at 2.18 Å (6 O)", "Bader_charge_e": -1.3, "electron's_potential_energy_over_the_mean_at_O_eV": 0.31, "atoms_within_3.5_Å_of_it_xyz": "O 0.00 0.00 0.00; Ga -1.56 -0.95 0.50; Zn 1.10 0.57 1.60; In 1.10 -0.71 -1.75; Ga -1.46 1.43 -1.68; O -2.54 -0.09 -0.96; O -0.39 0.35 -2.76; O -0.40 -2.52 1.34; O -2.15 0.14 1.95; O 1.70 -2.42 -0.68; O -0.11 2.26 2.07; O 2.07 1.45 -1.85; Ga -1.89 1.98 1.73; O 2.61 -0.95 1.70; O -2.23 2.39 -0.11; O 0.39 -0.46 3.25; Ga 0.25 -3.42 -0.23"}, "cell's_gap_eV": {"r²SCAN": 1.36, "HSE06": 2.48, "DD-PBE0": 3.43, "HISS": 3.39, "HSE06, relaxed": 2.52}, "calculated_static_permittivity_in_the_correction": 13.1, "charges": [{"charge": "+1", "starting_structures": "21", "it_is": "a fluoride ion", "its_anions": [{"atom": "F", "its_metals_(and_how_many_O_each_has)": "Ga at 2.02 Å (4 O), Zn at 2.27 Å (4 O), In at 2.34 Å (5 O)", "Bader_charge_e": -0.8}], "from_the_chosen_site_Å": 0.08, "film's_change": {"furthest_move": "Zn by 0.31 Å"}, "atoms_within_3.5_Å_xyz": "F 0.00 0.00 0.00; Ga -1.70 -1.00 0.45; Zn 1.22 0.71 1.78; In 1.15 -0.69 -1.92; O -2.50 -0.08 -1.02; O -0.48 -2.41 1.26; Ga -1.54 1.50 -1.82; O -2.13 0.16 1.86; O -0.41 0.38 -2.79; O 1.64 -2.27 -0.69; O -0.09 2.29 1.96; O 2.04 1.44 -1.90; O 2.57 -0.86 1.67; Ga -1.88 2.00 1.65; O 0.37 -0.41 3.20; O -2.24 2.41 -0.20; Ga 0.20 -3.35 -0.30", "its_own_atoms'_wavenumbers_cm⁻¹": [305, 249, 224], "formation_energy_eV": {"r²SCAN": -1.19, "HSE06": -0.97, "DD-PBE0": -0.58, "HISS": -0.64, "HSE06, relaxed": -0.93}, "of_which_the_images'_correction_in_r²SCAN_eV": 0.12, "to_add_for_a_free_energy_eV": {"against": "1 bar of F₂ and 0.2 bar of O₂", "100 °C": -0.07}}, {"charge": "−1", "starting_structures": "43, of which 31 shared their charge with a band, or had no bond to hold it", "it_is": "a fluoride ion, with two electrons trapped near it", "its_anions": [{"atom": "F", "its_metals_(and_how_many_O_each_has)": "Ga at 2.05 Å (4 O), Zn at 2.16 Å (4 O), In at 2.51 Å (4 O)", "Bader_charge_e": -0.82}], "trapped_electrons": {"of_the_highest_filled_level": "Ga with 3 O has 24% (and gains 0.81 e), In with 4 O has 7% (and gains 0.26 e)", "closest_of_those_metals": "Ga–In at 2.75 Å, against 3.22 in the perfect film"}, "from_the_chosen_site_Å": 0.22, "film's_change": {"furthest_move": "O by 1.89 Å", "move_over_0.5_Å": "2 O and 1 Zn", "bonds_broken": "1 Ga–O and 1 Zn–O", "bonds_made": "1 Zn–O"}, "atoms_within_3.5_Å_xyz": "F 0.00 0.00 0.00; Ga -1.68 -1.11 0.36; Zn 1.21 0.64 1.67; In 1.24 -1.00 -1.94; O -2.43 -0.24 -1.14; Ga -1.45 1.34 -1.91; O -0.50 -2.53 1.08; O -2.17 0.05 1.76; O -0.26 0.22 -2.85; O -0.12 2.23 1.87; Ga -1.89 1.88 1.55; O 0.30 -0.52 3.09; O 2.52 -0.88 1.69; O -2.21 2.26 -0.31; O 2.12 1.50 -2.04; Ga 0.25 -3.24 -0.69; O 3.08 -1.25 -1.04", "its_own_atoms'_wavenumbers_cm⁻¹": [284, 250, 203], "trapped_electrons'_Kohn–Sham_level_from_the_conduction_edge_eV": {"r²SCAN": -0.04, "HSE06": -0.58, "DD-PBE0": -1.4, "HISS": -1.05, "HSE06, relaxed": -0.74}, "formation_energy_eV": {"r²SCAN": 1.8, "HSE06": 1.63, "DD-PBE0": 1.25, "HISS": 1.38, "HSE06, relaxed": 1.58}, "of_which_the_images'_correction_in_r²SCAN_eV": 0.07, "to_add_for_a_free_energy_eV": {"against": "1 bar of F₂ and 0.2 bar of O₂", "100 °C": -0.07}}], "between_the_charges'_forms_in_r²SCAN_Å": {"+1 and −1": 0.2}, "levels_from_the_conduction_edge_eV": {"(+1/−1)": {"r²SCAN": 1.49, "HSE06": 1.3, "DD-PBE0": 0.91, "HISS": 1.01, "HSE06, relaxed": 1.25}}, "stablest_of_these_charges_at_the_conduction_edge,_before_any_hop": {"r²SCAN": "+1", "HSE06": "+1", "DD-PBE0": "+1", "HISS": "+1", "HSE06, relaxed": "+1"}, "those_methods_agree_on_it": true, "formation_energy_of_this_site's_bare_vacancy,_before_any_settling_elsewhere,_by_charge_eV": {"+2": {"r²SCAN": 3.73, "HSE06": 3.95, "DD-PBE0": 4.8, "HISS": 5.03, "HSE06, relaxed": 4.01}, "0": {"r²SCAN": 4.34, "HSE06": 4.15, "DD-PBE0": 4.23, "HISS": 4.61, "HSE06, relaxed": 4.14}}, "energy_of_filling_it_from_½F₂,_with_electrons_at_the_conduction_edge_eV": {"from charge 0 to +1": {"r²SCAN": -5.52, "HSE06": -5.12, "DD-PBE0": -4.81, "HISS": -5.25, "HSE06, relaxed": -5.07}, "from charge +2 to +1": {"r²SCAN": -4.91, "HSE06": -4.92, "DD-PBE0": -5.38, "HISS": -5.66, "HSE06, relaxed": -4.94}}, "if_it_parts_into_that_vacancy_and_a_distant_ion": {"added_ions_compared_in_this_cell": 4, "formation_energy_of_the_lowest_at_−1_eV": {"r²SCAN": -3.49, "HSE06": -3.49, "DD-PBE0": -3.95, "HISS": -4.19, "HSE06, relaxed": -3.53}, "its_sum_with_the_neutral_vacancy's_eV": {"r²SCAN": 0.85, "HSE06": 0.66, "DD-PBE0": 0.28, "HISS": 0.43, "HSE06, relaxed": 0.61}, "that_sum_over_the_searched_form_at_−1_eV": {"r²SCAN": -0.95, "HSE06": -0.97, "DD-PBE0": -0.97, "HISS": -0.96, "HSE06, relaxed": -0.97}, "level_(+1/−1)_with_that_sum,_from_the_conduction_edge_eV": {"r²SCAN": 1.02, "HSE06": 0.81, "DD-PBE0": 0.43, "HISS": 0.53, "HSE06, relaxed": 0.77}, "note": "The bare vacancy is shallow in r²SCAN, so the band may take its electrons."}, "notes": ["At charge −1, in r²SCAN, the highest filled level lies over the conduction edge or within 0.3 eV of it, so in a larger cell the band may take its electrons.", "In r²SCAN, HSE06, DD-PBE0, HISS and relaxed HSE06 it's a shallow donor here, unless the ion can leave its site behind, and this form at −1 is at most metastable."], "note_on_the_runs": "A run of rough relaxations has up to four, with the time of all and the steps of the longest.", "run_times": ["rough r²SCAN relaxations of a search, in our DFT code, 23 runs (168 atoms): 52 to 1,350 s each on 4 vCPUs (AMD EPYC, Intel Xeon).", "relaxations with a learned potential, and not DFT (168 atoms): 13 s on one shared H100.", "r²SCAN relaxation and single point, in our DFT code, 2 runs (168 atoms): 483 to 847 s each on 8 vCPUs (Intel Xeon).", "single points in HSE06, DD-PBE0, HISS, with the search for lower states, in our DFT code, 2 runs (168 atoms): 42 to 53 s each on one H100.", "HSE06 relaxation and single point, in our DFT code, 2 runs (168 atoms): 25 to 50 s each on one H100.", "r²SCAN force constants by finite differences, in our DFT code, 3 runs (168 atoms): 210 to 614 s each on 8 vCPUs (AMD EPYC, Intel Xeon).", "the molecule F₂ in each method, with its modes, in our DFT code (2 atoms): 120 s on 8 vCPUs (AMD EPYC).", "the molecule O₂ in each method, in our DFT code (2 atoms): 231 s on 8 vCPUs (AMD EPYC).", "r²SCAN relaxation and single point, in our DFT code (168 atoms): 12 s on one H200.", "single points in HSE06, DD-PBE0, HISS, with the search for lower states, in our DFT code (168 atoms): 46 s on one H200.", "HSE06 relaxation and single point, in our DFT code (168 atoms): 19 s on one H200.", "single points in r²SCAN, HSE06, DD-PBE0, HISS, with the search for lower states, in our DFT code (168 atoms): 130 s on one H100.", "single points in HSE06, with the search for lower states, in our DFT code (168 atoms): 35 s on one H200."]}